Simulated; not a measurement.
{"formula": "Fe2Rh6Pt", "space_group": "C2/m", "property": "magnetic ground state among collinear orders", "method": {"name": "r²SCAN", "program": "dft", "known_error": "On metals of V to Ni other than oxides and halides in our tests, it told rightly whether a magnet has a net moment or is an antiferromagnet in 82 of 96, made strong magnets' net moments 14% too large on average, and gave moments to 13 of 22 that have no magnetic order. Its competing phases and elements may have used any of our builds. Put on one zero, their energies agreed within 0.13 meV per atom in nine of ten, but about one magnetic run in fifty ended in another state."}, "notes": ["The moments are spins alone, and a site's is that within a sphere whose radius is about 0.4 of its atom's shortest bond.", "A label such as Rh1 counts that element's sites, in the structure's order.", "The values with spin–orbit coupling rest on a further run, with no atom moved and the spins started along c. All the others leave it out.", "r²SCAN puts the magnetic metals Cr, Fe and Co too low in energy beside many of their compounds, so one that has been made can seem unstable, most of all where that element is among its competing phases.", "Plain r²SCAN's moments in the antiferromagnetic metals that we tested were about right where the measured ones are large, but 1 to 2 μB too high where those are about 2 μB or less. Plain r²SCAN also gives moments, small or large, to many metals that have no magnetic order."], "caution": "Some of these results are doubtful; see the notes after them.", "structure": {"cell": {"a": 8.44, "b": 3.805, "c": 8.046, "beta": 107.94}, "sites": [["Fe", "4i", 0.3324, 0, 0.7758], ["Rh", "4i", -0.0001, 0, 0.667], ["Rh", "4i", 0.3326, 0, 0.446], ["Rh", "4i", 0.3342, 0, 0.1146], ["Pt", "2a", 0, 0, 0]], "relaxed_in": "r²SCAN", "starting_structure": "a calculated one from the Alexandria database"}, "values": {"magnetic_order": "antiferromagnetic", "kind_of_order_is_decided_in_this_method": true, "net_moment_μB_per_formula_unit": 0.0, "site_moments_μB": {"Fe": [3.35, -3.35], "Rh1": [0.23, -0.23], "Rh3": [0.1, -0.1]}, "with_spin_orbit": {"sizes_of_spin_moments_μB": {"Fe": 3.34, "Rh": {"from": 0.01, "to": 0.23}}}, "without_it_on_the_same_k_points": {"sizes_of_spin_moments_μB": {"Fe": 3.35, "Rh": {"from": 0.01, "to": 0.23}}}, "list_of_orders": [{"order": "the ground state's order (spins opposed in 1/3 of the Fe–Fe pairs at 3.82 Å, half at 4.64 Å and 5/7 at 7.11 Å)", "energy_meV_per_magnetic_atom": -67}, {"order": "spins opposed in none of the Fe–Fe pairs at 3.82 Å, 1/4 at 4.64 Å and 3/7 at 7.11 Å", "energy_meV_per_magnetic_atom": -53}, {"order": "spins opposed in 1/3 of the Fe–Fe pairs at 3.82 Å, 1/4 at 4.64 Å and 2/7 at 7.11 Å", "energy_meV_per_magnetic_atom": -30}, {"order": "spins opposed in none of the Fe–Fe pairs at 3.82 Å, 3/4 at 4.64 Å and 6/7 at 7.11 Å", "energy_meV_per_magnetic_atom": -22}, {"order": "parallel spins", "energy_meV_per_magnetic_atom": 0}, {"order": "spins opposed in all of the Fe–Fe pairs at 3.82 Å, half at 4.64 Å and half at 7.11 Å", "energy_meV_per_magnetic_atom": 13.7}]}, "ground_state": {"method": "r²SCAN", "program": "dft", "energy_above_hull_meV_per_atom": 45}, "notes_on_the_results": {"notes": ["By their coarse meshes of k-points, the list's energies can be several meV off.", "Spins are parallel out to 3.80 Å, and opposed in all of the Fe–Fe pairs at 3.84 Å and in 1/3 at 4.63 Å. The spins form alternating (001) layers, 3.4 to 4.2 Å apart.", "This is the lowest state found from 14 collinear starts. The list's distances and energies, per Fe, are from rougher runs with fewer k-points, on the structure relaxed from parallel spins. With the two compared states relaxed and with the full k-points, this state lies 68 meV per Fe below parallel spins. The list leaves out further states, from −19.5 up."]}}